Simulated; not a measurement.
{"material": "amorphous Ti₇₁La₁₇Hf₁₂ oxide", "family": "amorphous high-κ oxides", "design": {"base": "Ti", "second": "La", "second_percent": 17, "third": "Hf", "third_percent": 12, "fourth": null, "fourth_percent": 0, "nitrogen": 0}, "nominal_atomic_percent": {"Hf": 4.12, "La": 5.83, "O": 65.69, "Ti": 24.36}, "method": "One cell of this glass, which learned potentials quenched from the melt and DFT then relaxed. One cell's values scatter about the glass's. Springs kept the hot anions from pairing. So fast a quench leaves more disorder than a real glass has, and the composition may really crystallise or unmix. VASP then calculated the cells in r²SCAN+rVV10 at one k-point, without spin. A cell counts as relaxed if no force is over 0.15 eV/Å. A learned potential proposes how the ions follow a strain or a field, and directions in which it slides are pinned. That can leave one cell's modulus a fifth too high. The moduli are Voigt's averages, an upper bound. Neighbours are counted within 1.32 times the cation's usual distance to its three nearest anions, and their means are over the cations. The mean bond length averages each kind of bond's median. The formation energy is from the elements' crystals and molecules, whose runs had their own cutoff and k-meshes, with no correction. The electrons' responses are plain r²SCAN's. The spectrum is of independent electrons on a finer mesh, with the empty bands raised by HSE06's shift. Tauc's line is fitted where α is 30,000 to 200,000 per cm, and no gap is given where it ends well below the cells' lowest transitions. The index is at 633 nm, from ε∞ in a finite field, with that spectrum's dispersion.", "check_against_measurements": {"summary": "Against measurements on dense films and bulk glasses of oxides and oxynitrides, this method's mean error, and its root-mean-square error in a change, were: density 1% low and 5% (45 cases); Young's modulus 18% low and 21% (29 cases); index 1% high and 3% (34 cases); dielectric constant κ 3% low and 37% (76 cases); Tauc gap 13% low and 23% (31 cases, and 1 with no value). Over amorphous materials of all sorts, they were 1% high and 2% for 50 bond lengths, and 1% high and 13% for 53 coordination numbers. No formation energy or thermal conductivity was compared.", "properties": {"density": {"bar": "met", "least_change_taken_as_resolved": "12%"}, "Young's modulus": {"bar": "missed, with an error in a change of 21% (23% among films), against a bar of 11% and 64% for predicting no change", "least_change_taken_as_resolved": "26%"}, "refractive index": {"bar": "missed, with an error in a change of 4.1% among films, against a bar of 3.5% and 19% for predicting no change", "least_change_taken_as_resolved": "7%"}, "dielectric constant κ": {"bar": "missed, with an error in a change of 37% (45% among films), against a bar of 15% and 90% for predicting no change", "least_change_taken_as_resolved": "57%"}, "Tauc gap": {"bar": "missed, with an error in a change of 23%, against a bar of 9% and 39% for predicting no change", "least_change_taken_as_resolved": "26%"}, "mean bond length": {"bar": "missed, with an error in a change of 2.7% among films, against a bar of 2% and 22% for predicting no change", "least_change_taken_as_resolved": "4%"}, "mean coordination number": {"bar": "missed, with an error in a change of 13% (15% among films), against a bar of 10% and 69% for predicting no change", "least_change_taken_as_resolved": "17%"}}}, "atoms_in_the_cell": {"Hf": 4, "La": 6, "O": 67, "Ti": 25}, "density_g_per_cm3": 5.174, "youngs_modulus_gpa": 102.849, "mean_coordination": 6.114, "mean_bond_length_angstrom": 2.103, "formation_energy_ev_per_atom": -3.469, "static_dielectric_constant": 33.109, "refractive_index": 2.307, "tauc_gap_ev": 4.23, "bulk_modulus_gpa": 94.192, "shear_modulus_gpa": 39.017, "electronic_dielectric_constant": 5.048, "hse06_gap_between_levels_at_gamma_ev": 4.058, "failures": [], "structure_from_the_learned_potential": {"cubic_cell_side_angstrom": 10.707, "positions_angstrom": {"Hf": [[5.672, 5.71, 1.716], [0.893, 1.993, 8.394], [8.6, 3.472, 2.004], [8.703, 0.44, 8.563]], "La": [[5.818, 5.551, 7.862], [5.565, 9.894, 7.84], [5.346, 0.885, 0.715], [3.591, 7.629, 4.17], [1.016, 2.118, 4.516], [5.154, 3.883, 4.491]], "O": [[3.899, 6.416, 6.276], [4.712, 9.635, 3.212], [2.057, 9.444, 8.221], [6.901, 7.598, 7.115], [10.574, 0.181, 7.77], [3.351, 10.421, 0.96], [1.833, 6.261, 2.569], [10.604, 7.278, 0.944], [3.047, 2.998, 5.317], [4.027, 0.379, 9.227], [6.054, 7.886, 4.679], [4.212, 7.76, 8.717], [1.465, 8.192, 5.886], [7.9, 0.357, 6.698], [8.146, 4.398, 0.095], [0.638, 3.925, 7.921], [10.444, 7.076, 4.097], [10.246, 8.38, 9.03], [4.804, 0.974, 6.238], [7.255, 5.458, 5.425], [1.589, 8.807, 2.913], [7.235, 10.057, 1.724], [1.979, 6.662, 10.256], [7.203, 2.737, 5.137], [7.805, 9.33, 8.68], [8.367, 6.109, 8.861], [3.365, 2.387, 0.869], [2.913, 2.714, 8.529], [9.599, 5.054, 6.66], [7.599, 1.959, 0.866], [9.699, 5.227, 1.811], [9.381, 7.603, 6.47], [1.383, 1.096, 10.098], [5.716, 9.498, 10.334], [7.608, 3.823, 8.132], [1.25, 1.042, 2.307], [1.861, 1.115, 6.728], [3.653, 7.638, 1.134], [9.854, 9.697, 2.136], [1.373, 6.442, 7.581], [9.534, 2.42, 8.917], [9.321, 10.637, 10.533], [2.801, 0.294, 4.239], [4.103, 5.053, 0.646], [1.675, 3.855, 10.454], [6.749, 4.251, 2.476], [8.821, 1.455, 3.187], [3.514, 5.211, 8.941], [8.445, 7.803, 0.099], [5.024, 3.644, 6.888], [1.005, 5.186, 5.014], [4.96, 1.787, 3.277], [10.141, 2.439, 1.061], [5.532, 3.273, 10.008], [0.01, 10.238, 4.977], [6.675, 0.015, 4.422], [9.423, 4.139, 3.893], [8.375, 8.632, 4.148], [3.906, 9.023, 6.263], [4.588, 5.752, 3.323], [6.426, 7.591, 2.126], [1.293, 9.219, 0.28], [10.486, 5.354, 9.705], [1.207, 3.672, 2.669], [5.916, 6.672, 10.475], [6.931, 1.2, 9.171], [9.587, 2.315, 5.786]], "Ti": [[7.269, 2.929, 9.756], [3.866, 6.712, 10.262], [9.44, 4.392, 8.391], [1.223, 2.616, 1.146], [7.599, 7.279, 5.47], [2.415, 10.414, 2.535], [0.422, 5.385, 3.252], [0.334, 6.612, 5.986], [8.74, 0.471, 1.592], [1.154, 10.068, 6.73], [1.612, 5.221, 8.971], [3.063, 7.718, 7.206], [6.624, 9.151, 3.432], [2.538, 10.397, 9.913], [10.267, 8.948, 3.768], [8.695, 7.796, 8.214], [1.751, 7.554, 1.239], [8.635, 3.977, 5.467], [8.141, 1.195, 5.127], [9.271, 6.032, 0.165], [4.712, 0.474, 4.404], [3.607, 3.54, 10.266], [10.197, 8.939, 0.046], [6.698, 8.307, 0.414], [3.737, 2.378, 6.87]]}}, "structure_relaxed_by_dft": {"cubic_cell_side_angstrom": 10.699, "positions_angstrom": {"Hf": [[5.662, 5.75, 1.716], [0.882, 1.972, 8.367], [8.591, 3.463, 2.015], [8.702, 0.413, 8.561]], "La": [[5.824, 5.574, 7.86], [5.56, 9.898, 7.833], [5.352, 0.903, 0.749], [3.595, 7.648, 4.171], [1.014, 2.105, 4.512], [5.156, 3.893, 4.498]], "O": [[3.906, 6.413, 6.265], [4.729, 9.652, 3.194], [2.029, 9.423, 8.231], [6.896, 7.622, 7.088], [10.559, 0.159, 7.741], [3.341, 10.427, 0.959], [1.843, 6.256, 2.588], [10.622, 7.246, 0.957], [3.055, 2.989, 5.317], [3.988, 0.406, 9.179], [6.049, 7.89, 4.653], [4.217, 7.759, 8.693], [1.456, 8.17, 5.881], [7.898, 0.297, 6.695], [8.201, 4.364, 0.055], [0.614, 3.912, 7.95], [10.439, 7.05, 4.101], [10.217, 8.37, 9.028], [4.807, 0.972, 6.216], [7.241, 5.456, 5.431], [1.565, 8.797, 2.916], [7.248, 10.074, 1.706], [1.993, 6.67, 10.24], [7.203, 2.721, 5.162], [7.763, 9.298, 8.761], [8.345, 6.135, 8.868], [3.338, 2.382, 0.859], [2.885, 2.743, 8.516], [9.585, 5.05, 6.685], [7.592, 1.959, 0.864], [9.693, 5.212, 1.828], [9.372, 7.594, 6.449], [1.369, 1.087, 10.074], [5.655, 9.519, 10.338], [7.601, 3.822, 8.123], [1.245, 1.046, 2.306], [1.868, 1.101, 6.726], [3.666, 7.624, 1.15], [9.853, 9.701, 2.135], [1.386, 6.415, 7.563], [9.518, 2.389, 8.896], [9.336, 10.622, 10.516], [2.803, 0.284, 4.227], [4.116, 5.055, 0.632], [1.667, 3.874, 10.462], [6.758, 4.286, 2.443], [8.811, 1.473, 3.191], [3.525, 5.216, 8.939], [8.464, 7.785, 0.191], [5.018, 3.647, 6.89], [0.975, 5.136, 5.023], [4.961, 1.805, 3.253], [10.121, 2.399, 1.066], [5.519, 3.248, 10.0], [0.003, 10.238, 4.956], [6.682, 0.026, 4.404], [9.397, 4.117, 3.908], [8.375, 8.609, 4.115], [3.862, 9.031, 6.261], [4.598, 5.764, 3.332], [6.402, 7.634, 2.091], [1.291, 9.201, 0.29], [10.481, 5.391, 9.688], [1.188, 3.666, 2.66], [5.923, 6.694, 10.45], [6.928, 1.19, 9.15], [9.585, 2.3, 5.807]], "Ti": [[7.264, 2.911, 9.735], [3.876, 6.717, 10.246], [9.432, 4.384, 8.423], [1.217, 2.618, 1.141], [7.587, 7.276, 5.44], [2.4, 10.405, 2.529], [0.419, 5.38, 3.253], [0.316, 6.568, 5.99], [8.771, 0.495, 1.577], [1.172, 10.035, 6.723], [1.613, 5.211, 8.976], [3.055, 7.694, 7.199], [6.646, 9.155, 3.399], [2.539, 10.389, 9.911], [10.283, 8.935, 3.76], [8.668, 7.791, 8.183], [1.761, 7.536, 1.241], [8.628, 3.957, 5.491], [8.145, 1.175, 5.132], [9.27, 6.031, 0.193], [4.72, 0.489, 4.383], [3.613, 3.54, 10.249], [10.182, 8.917, 0.056], [6.701, 8.344, 0.377], [3.741, 2.377, 6.87]]}}, "run_times": ["melt and quench on the learned potential PET-MAD-S 1.6 (with VASP's single points, to correct its pressure), 6 runs (99 to 102 atoms): 6,630 to 6,912 s each on 4 vCPUs (AMD EPYC).", "r²SCAN+rVV10 relaxation in VASP, 6 runs (99 to 102 atoms): 363 to 820 s each on 16 vCPUs (AMD EPYC, Intel Xeon).", "r²SCAN response to a field in VASP, 4 runs (99 to 102 atoms): 2,163 to 3,862 s each on 16 vCPUs (AMD EPYC).", "r²SCAN response to a field in VASP (again, by damped steps, as the Born charges had missed their sum rule) (99 atoms): 2,933 s on 16 vCPUs (AMD EPYC).", "r²SCAN+rVV10 force constants in VASP, 4 runs (99 to 102 atoms): 861 to 1,384 s each on 16 vCPUs (AMD EPYC, Intel Xeon).", "r²SCAN+rVV10 elastic constants in VASP, 6 runs (99 to 102 atoms): 1,147 to 2,118 s each on 16 vCPUs (AMD EPYC, Intel Xeon).", "HSE06 levels in VASP, 4 runs (99 to 102 atoms): 240 to 714 s each on 16 vCPUs (AMD EPYC, Intel Xeon).", "r²SCAN optical spectrum in VASP, 4 runs (99 to 102 atoms): 743 to 1,275 s each on 16 vCPUs (AMD EPYC, Intel Xeon)."]}